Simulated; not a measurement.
{"formula": "Ag2TiTeO6", "space_group": "R3", "property": "Seebeck coefficient against doping and temperature", "of": {"carriers": "holes"}, "method": {"name": "Boltzmann equation at a constant relaxation time, on HSE06's bands with spin–orbit coupling, as our own script fitted them to its levels and r²SCAN's", "program": "The DFT code and BoltzTraP2 26.3.1", "known_error": "In our only tests with gaps over 1 eV in r²SCAN, on three oxides and TiCoSb, whose gaps reach 2.2 eV, it fell short of all 14 measured coefficients, typically by a third."}, "notes": ["BoltzTraP2 interpolated the bands from 271 k-points that symmetry leaves distinct, and misses further points near the edges by about 1 meV.", "Each mass is that of one parabolic band with as many holes and the same conductivity or Seebeck coefficient.", "The values without an axis are for grains of all orientations side by side.", "While one sign of carrier conducts, the coefficient depends on how the relaxation time changes with energy, and not on its length. The second set of values has scattering in proportion to the density of states, which in doped crystals missed measurements by more, nearly always falling short, and sometimes had the wrong sign.", "Doping only moves the Fermi level in the static crystal's bands, which is crude at 10²¹ per cm³. Phonon drag and polarons are left out, and whether the crystal can be so doped or so heated isn't calculated.", "The remaining notes are on the crystal's structure and ground state.", "r²SCAN puts Cu's and Ag's filled d levels too high, so such a compound's gap is typically 0.8 to 1.5 eV too narrow, and can close."], "caution": "Some of these results are doubtful; see the notes after them.", "structure": {"cell": {"a": 5.242, "c": 16.59}, "sites": [["Ag", "3a", 0, 0, 0], ["Ag", "3a", 0, 0, 0.2819], ["Ti", "3a", 0, 0, 0.4804], ["Te", "3a", 0, 0, 0.7997], ["O", "9b", 0.0032, 0.3928, 0.0721], ["O", "9b", 0.0588, 0.7121, 0.5368]], "relaxed_in": "r²SCAN", "starting_structure": "a calculated one, made by putting other elements into a structure from the Materials Project or the Crystallography Open Database and relaxing it with the learned potential PET-OMat"}, "values": {"net_doping_per_cm3": [1e+18, 1e+19, 1e+20, 1e+21], "seebeck_coefficient_microvolt_per_K": {"300 K": [767, 569, 371, 178], "600 K": [823, 625, 426, 228], "900 K": [850, 651, 453, 254]}, "seebeck_coefficient_with_scattering_by_density_of_states_microvolt_per_K": {"300 K": [716, 518, 322, 141], "600 K": [803, 605, 407, 214], "900 K": [845, 647, 449, 252]}, "seebeck_coefficient_by_axis_microvolt_per_K": {"a": {"300 K": [764, 566, 368, 174], "600 K": [818, 620, 421, 222], "900 K": [844, 646, 447, 248]}, "c": {"300 K": [769, 571, 373, 180], "600 K": [827, 628, 430, 232], "900 K": [853, 655, 456, 257]}}, "conductivity_over_relaxation_time_1e18_per_ohm_m_s": {"300 K": [0.01, 0.1, 1.0, 9.5], "600 K": [0.0075, 0.075, 0.75, 7.1], "900 K": [0.0059, 0.059, 0.58, 5.6]}, "conductivity_over_relaxation_time_by_axis_1e18_per_ohm_m_s": {"a": {"300 K": [0.0064, 0.064, 0.64, 5.9], "600 K": [0.0046, 0.046, 0.45, 4.3], "900 K": [0.0035, 0.035, 0.35, 3.3]}, "c": {"300 K": [0.018, 0.18, 1.8, 17], "600 K": [0.013, 0.13, 1.3, 13], "900 K": [0.011, 0.11, 1.1, 10]}}, "fermi_level_below_the_valence_band_top_eV": {"300 K": [-0.17, -0.11, -0.05, 0.02], "600 K": [-0.4, -0.28, -0.16, -0.03], "900 K": [-0.64, -0.46, -0.28, -0.09]}, "conductivity_mass_in_electron_masses": {"300 K": [2.7, 2.7, 2.8, 3.0], "600 K": [3.7, 3.7, 3.8, 4.0], "900 K": [4.8, 4.8, 4.8, 5.0]}, "seebeck_mass_in_electron_masses": {"300 K": [8.3, 8.3, 8.3, 7.9], "600 K": [6.4, 6.4, 6.4, 6.1], "900 K": [5.3, 5.3, 5.2, 5.0]}, "highest_power_factor_over_relaxation_time_1e10_W_per_m_K2_s": {"300 K": 30, "600 K": 37, "900 K": 36}, "doping_at_that_power_factor_per_cm3": {"300 K": 1e+21, "600 K": 1e+21, "900 K": 1e+21}, "seebeck_coefficient_at_that_power_factor_microvolt_per_K": {"300 K": 178, "600 K": 228, "900 K": 254}, "gap_of_these_bands_eV": 2.41}, "ground_state": {"method": "r²SCAN", "program": "dft", "energy_above_hull_meV_per_atom": 0, "magnetic_order": "none"}, "notes_on_the_results": {"notes": ["The bands are r²SCAN's, corrected by a fit to HSE06's own levels at 48 k-points. Near the edges the fit misses a point that is left out of it by about 2 meV, on average.", "The bands have a gap of 2.41 eV, against a gap of 1.27 eV in r²SCAN with spin–orbit coupling.", "Within 0.3 eV of their top, the valence bands have maxima at a point near k = (0.3, −0.06, 0.64) (6 valleys) and at Γ (one valley, in one spin–orbit branch, 0.05 eV lower). Here k is in the reciprocal axes of the conventional cell. Valleys with a barrier of under 15 meV between them count as one. Where the coupling parts the spins, a valley that is named for a point may lie beside it.", "The highest power factor is sought among the dopings of 10¹⁷ to 10²¹ per cm³ that give the coefficient the carriers' own sign, and leave the Fermi level within 0.5 eV of the gap. At 300, 600 and 900 K it is still rising at one of those limits."]}, "run_times": {"this_property": ["r²SCAN+SOC single point with band energies, 7 runs (10 atoms, 81 k-points): from 8 s (bands at 9 k-points) to 23 s (bands at 101 k-points) on 16 vCPUs (AMD EPYC), summing to 1.7 min.", "Gaussian-process model of a hybrid's correction to the bands, 3 runs: 2 to 4 s each on 4 vCPUs (Intel Xeon), summing to 8 s.", "HSE06+SOC single point with band energies, 2 runs (10 atoms, 25 k-points, light settings): 2.4 min (bands at 19 k-points) and 4.4 min (bands at 24 k-points) on 16 vCPUs (AMD EPYC).", "BoltzTraP2, band interpolation and Boltzmann transport (10 atoms, 14 bands, 271 irreducible k-points): 10 s on 4 vCPUs (Intel Xeon).", "BoltzTraP2, band interpolation and search for valleys (10 atoms, 14 bands, 271 irreducible k-points): 3 s on 4 vCPUs (Intel Xeon).", "Together these used 2.3 vCPU-hours."]}}